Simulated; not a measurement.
{"fragment": "cyclo[CH(SiI)CHCHCHCH]", "formula": "SiC5H5I", "face": "Mo₃Si(110)", "about": "Part of a network of reactions for the thermal atomic layer deposition of Mo3Si on itself. The slab was cut from the crystal at rev-vdW-DF2's lattice (a = 4.891 Å), and is 6.7 Å thick, with its lowest 44% of atoms held and Si outermost. In rev-vdW-DF2 it had the lowest surface energy of 15 endings of 5 low-index faces that aren't polar, each in its smallest cell, at chemical potentials midway between those of the film's equilibria with its two neighbouring solids. In rev-vdW-DF2's tests of this slab with Cl, CO and an adatom, a finer k-mesh than the energies' moved an energy of adsorption by up to 0.008 eV (0.5%), a wider cell (where the site was the same) by 0.005 eV (0.3%), and more held layers by 0.05 eV (3.1%), where the percentages are of those energies' mean size.", "method": "Plane-wave PAW DFT. rev-vdW-DF2 made the structures and vibrations, from starts that learned potentials proposed, and r²SCAN+rVV10, optB88-vdW and RPBE are single points on those structures. optB88-vdW is close kin to rev-vdW-DF2, so their agreement shows little, and RPBE has no dispersion, so it binds large fragments too weakly. A star marks what is adsorbed. Each fragment is alone in its cell on a clean face, where a film that grows is crowded and rough. Energies are electronic, with no zero-point energy unless they say so. The slab is Mo48Si24, with its lowest 32 atoms held, in a cell of 1.35 nm² by 25 Å, with a dipole correction. Its k-mesh is 2×2 shifted for structures and 3×3 shifted for energies, which are extrapolated from a Gaussian smearing of 0.2 eV. Each energy had a search for lower electronic states. rev-vdW-DF2's also tested for a magnet, and the other methods have spin only where it found one. Free molecules and solids were relaxed in rev-vdW-DF2 too, in cells and meshes of their own, and each method has one cutoff for them and the slab. Atoms count as bonded within 1.22 times the sum of their covalent radii plus 0.1 Å, and hollows of different stacking aren't told apart. Wavenumbers are with the slab held still, so by the reduced mass the stretch of a bond to one of its atoms is too low, by up to about half where that atom is much the lighter.", "search": "The learned potential PET-MAD relaxed 112 starts, which were made by docking it at random sites. It then tried 96 changes to the lowest. Another learned potential relaxed 144 more starts. DFT relaxed 6 of the proposed structures. Its state came from none of those searches' starts, but from a second search or a saddle's descent.", "known_errors": ["Against 9 binding energies of H, O and small molecules on Ru, Rh and Ir, derived from measurements, the mean absolute error was 0.33 eV (29% of the mean size) in rev-vdW-DF2, 0.49 (43%) in r²SCAN+rVV10, 0.33 (29%) in optB88-vdW and 0.29 (25%) in RPBE. In rev-vdW-DF2, all of them were too strong. RPBE's error is mostly that of NH₃ and two alkanes, which it binds too weakly or not at all. In rev-vdW-DF2, 7 differences between them of over 0.2 eV (0.61 on average) were 25% off, and 100% had the right sign. So rev-vdW-DF2 missed our pass mark (0.2 eV and 25%, with differences under 50% off and 85% right in sign). Trends between faces are barely tested. No measured case had a halogen, a precursor or a large ligand, or was on Mo or a compound.", "A random 75 early fragments were searched again, about three times as hard and from another seed. In rev-vdW-DF2 that found a state over 0.1 eV lower (3% of a mean formation energy) in 6 of them, by at most 0.8 eV. The larger ones among them had had about 50 to 65 starts on PET-MAD, where later ones have 112."], "first_starts_that_became_something_else_on_PET-MAD": {"cyclo[CH(Si)CHCHCHCH]* + I*": 29, "[I][Si]1[CH]2[CH][CH][CH][CH]21*": 11, "(Cp)* + SiI*": 3, "cyclo[CCH(Si)CHCHCH]* + H* + I*": 2, "others": 6}, "formation_energy_eV": {"reaction": "HI(g) + SiH4(g) + 5 CH4(g) → cyclo[CH(SiI)CHCHCHCH]* + 10 H2(g)", "rev-vdW-DF2": 3.48, "r²SCAN+rVV10": 4.21, "optB88-vdW": 3.6, "RPBE": 5.75, "range": "2.27 eV, 53% of their mean size (0.73 eV without RPBE)", "signs": "agree"}, "in_rev-vdW-DF2": {"bonded": "Si to 1 Mo and 1 Si; C to 1 Mo (×2); C to 1 Mo and 1 Si; C to 1 Si", "bonds_to_the_slab_Å": {"Si2–Mo(s)": [2.43], "Si2–Si(s)": [2.54], "C5–Mo(s)": [2.2], "C7–Si(s)": [2.08], "C7–Mo(s)": [2.53], "C9–Mo(s)": [2.22], "C11–Si(s)": [1.95]}, "own_bonds_Å": {"I1–Si2": 2.51, "Si2–C3": 1.92, "C3–C5": 1.52, "C5–C7": 1.48, "C7–C9": 1.52, "C3–C11": 1.55, "C9–C11": 1.55}, "bader_charge_e": -1.46, "bader_charges_e": {"I1": -0.5, "Si2": 1.04, "C3": -0.6, "C5": -0.23, "C7": -0.49, "C9": -0.25, "C11": -0.57}, "work_function_eV": {"clean": 4.7, "with_it": 4.54}, "d_band_centre_of_the_bonded_atoms_when_clean_eV": -0.28, "largest_move_of_a_slab_atom_Å": 0.24, "poses_and_their_eV_above_it_on_the_structures_mesh": [["Si to 1 Mo and 1 Si; C to 1 Mo (×2); C to 1 Mo and 1 Si; C to 1 Si", 0.0], ["Si to 1 Mo and 1 Si; C to 1 Mo (×3); C to 1 Si", 0.09], ["I to 1 Mo; Si to 1 Mo and 1 Si", 0.25], ["I to 1 Mo; Si to 1 Mo and 1 Si", 0.4], ["I to 1 Mo; Si to 3 Mo and 2 Si; C to 1 Si; C to 1 Mo", 0.4]], "structure_Å": "I1 0.00 0.00 3.53; Si2 1.11 -1.29 1.69; C3 2.61 -2.26 2.42; H4 2.67 -2.23 3.53; C5 3.78 -1.57 1.75; H6 4.09 -0.59 2.15; C7 4.84 -2.58 1.55; H8 5.74 -2.42 2.19; C9 4.23 -3.97 1.63; H10 4.70 -4.62 2.37; C11 2.72 -3.70 1.87; H12 2.24 -4.47 2.49; Mo(s) 0.42 -1.80 -0.58; Si(s) 1.99 0.41 0.03; Mo(s) 3.77 -1.45 -0.44; Si(s) 6.13 -2.43 -0.08; Mo(s) 4.45 -4.63 -0.48; Si(s) 1.94 -3.74 0.08"}, "run_times": ["a search for a fragment's poses with the learned potential PET-MAD (84 atoms): 922 s on 16 vCPUs (Intel Xeon).", "relaxations with a learned potential, and not DFT (84 atoms): 16 s on one shared H100.", "rev-vdW-DF2 relaxation of a slab, 7 runs (72 to 84 atoms): 31 to 1,358 s each on 16 vCPUs (AMD EPYC, Intel Xeon).", "rev-vdW-DF2 single point on a slab, with a search for lower electronic states, 4 runs (72 to 84 atoms): 15 to 376 s each on 16 vCPUs (AMD EPYC, Intel Xeon).", "r²SCAN+rVV10 single point on a slab, with a search for lower electronic states, 2 runs (72 to 84 atoms): 108 to 152 s each on 16 vCPUs (AMD EPYC).", "optB88-vdW single point on a slab, with a search for lower electronic states, 2 runs (72 to 84 atoms): 43 to 55 s each on 16 vCPUs (AMD EPYC).", "RPBE single point on a slab, with a search for lower electronic states, 2 runs (72 to 84 atoms): 35 to 51 s each on 16 vCPUs (AMD EPYC).", "rev-vdW-DF2 force constants of an adsorbate by finite differences in the DFT code, 2 runs (84 atoms): 936 to 2,280 s each on 16 vCPUs (AMD EPYC, Intel Xeon)."]}